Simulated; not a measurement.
{"formula": "Bi7O5F11", "space_group": "C2", "property": "Seebeck coefficient against doping and temperature", "of": {"carriers": "holes"}, "method": {"name": "Boltzmann equation at a constant relaxation time, on HSE06's bands with spin–orbit coupling, as our own script fitted them to its levels and r²SCAN's", "program": "The DFT code and BoltzTraP2 26.3.1", "known_error": "In our only tests with gaps over 1 eV in r²SCAN, on three oxides and TiCoSb, whose gaps reach 2.2 eV, it fell short of all 14 measured coefficients, typically by a third. Our checks add no k-points between the lines that a note describes, so a value can occasionally be off by several times what they show, above all where many bands cross near an edge, as in a supercell."}, "notes": ["Each mass is that of one parabolic band with as many holes and the same conductivity or Seebeck coefficient.", "The values without an axis are for grains of all orientations side by side. In so low a symmetry the axes are the conductivity's principal ones, which are found anew at each doping and temperature.", "While one sign of carrier conducts, the coefficient depends on how the relaxation time changes with energy, and not on its length. The second set of values has scattering in proportion to the density of states, which in doped crystals missed measurements by more, nearly always falling short, and sometimes had the wrong sign.", "Doping only moves the Fermi level in the static crystal's bands, which is crude at 10²¹ per cm³. Phonon drag and polarons are left out, and whether the crystal can be so doped or so heated isn't calculated.", "The remaining notes are on the crystal's structure and ground state.", "With spin–orbit coupling a gap in r²SCAN is usually too narrow, so it needn't be nearer the real one than the gap without."], "caution": "Some of these results are doubtful; see the notes after them.", "structure": {"cell": {"a": 13.547, "b": 5.536, "c": 9.178, "beta": 95.73}, "sites": [["Bi", "2a", 0, 0, 0], ["Bi", "4c", 0.0693, 0.6078, 0.7119], ["Bi", "4c", 0.1251, 0.0232, 0.4206], ["Bi", "4c", 0.193, 0.5953, 0.1392], ["O", "2b", 0, 0.8096, 0.5], ["O", "4c", 0.0573, 0.8233, 0.2257], ["O", "4c", 0.107, 0.7295, 0.9499], ["F", "2b", 0, 0.3037, 0.5], ["F", "4c", 0.0578, 0.3321, 0.2169], ["F", "4c", 0.1418, 0.972, 0.6918], ["F", "4c", 0.179, 0.2434, 0.981], ["F", "4c", 0.1894, 0.6587, 0.4643], ["F", "4c", 0.2439, 0.9671, 0.2419]], "relaxed_in": "r²SCAN", "starting_structure": "a measured one from the Crystallography Open Database"}, "values": {"net_doping_per_cm3": [1e+18, 1e+19, 1e+20, 1e+21], "seebeck_coefficient_microvolt_per_K": {"300 K": [760, 562, 363, 158], "600 K": [783, 585, 386, 181], "900 K": [809, 611, 412, 212]}, "seebeck_coefficient_with_scattering_by_density_of_states_microvolt_per_K": {"300 K": [779, 581, 384, 198], "600 K": [827, 629, 430, 228], "900 K": [833, 634, 435, 231]}, "seebeck_coefficient_by_axis_microvolt_per_K": {"best conducting": {"300 K": [767, 568, 369, 162], "600 K": [785, 587, 388, 183], "900 K": [808, 610, 411, 210]}, "second": {"300 K": [748, 549, 350, 149], "600 K": [776, 577, 378, 173], "900 K": [798, 600, 401, 199]}, "third": {"300 K": [734, 535, 337, 133], "600 K": [781, 582, 384, 185], "900 K": [850, 652, 454, 265]}}, "conductivity_over_relaxation_time_1e18_per_ohm_m_s": {"300 K": [0.0034, 0.034, 0.34, 3.1], "600 K": [0.0025, 0.025, 0.25, 2.3], "900 K": [0.0021, 0.021, 0.2, 1.9]}, "conductivity_over_relaxation_time_by_axis_1e18_per_ohm_m_s": {"best conducting": {"300 K": [0.0075, 0.075, 0.75, 7.1], "600 K": [0.0057, 0.057, 0.57, 5.3], "900 K": [0.0047, 0.047, 0.46, 4.3]}, "second": {"300 K": [0.002, 0.02, 0.19, 1.7], "600 K": [0.0014, 0.014, 0.13, 1.2], "900 K": [0.0011, 0.011, 0.1, 0.96]}, "third": {"300 K": [0.00078, 0.0078, 0.077, 0.64], "600 K": [0.0005, 0.005, 0.05, 0.44], "900 K": [0.00044, 0.0044, 0.044, 0.42]}}, "fermi_level_below_the_valence_band_top_eV": {"300 K": [-0.18, -0.12, -0.06, 0.01], "600 K": [-0.39, -0.28, -0.16, -0.02], "900 K": [-0.62, -0.44, -0.26, -0.07]}, "conductivity_mass_in_electron_masses": {"300 K": [8.2, 8.2, 8.3, 9.0], "600 K": [11, 11, 11, 12], "900 K": [14, 14, 14, 15]}, "seebeck_mass_in_electron_masses": {"300 K": [7.9, 7.9, 7.8, 6.6], "600 K": [4.7, 4.7, 4.7, 4.1], "900 K": [3.8, 3.8, 3.8, 3.5]}, "highest_power_factor_over_relaxation_time_1e10_W_per_m_K2_s": {"300 K": 8.2, "600 K": 7.7, "900 K": 8.6}, "doping_at_that_power_factor_per_cm3": {"300 K": 7e+20, "600 K": 8e+20, "900 K": 1e+21}, "seebeck_coefficient_at_that_power_factor_microvolt_per_K": {"300 K": 193, "600 K": 199, "900 K": 212}, "gap_of_these_bands_eV": 4.7}, "ground_state": {"method": "r²SCAN", "program": "dft", "energy_above_hull_meV_per_atom": 0, "magnetic_order": "none"}, "notes_on_the_results": {"notes": ["The holes are so heavy that they may hop rather than move in bands, which the calculation assumes.", "The bands are r²SCAN's, corrected by a fit to HSE06's own levels at 36 k-points. Near the edges the fit misses a point that is left out of it by about 3 meV, on average.", "The bands have a gap of 4.70 eV, against a gap of 3.95 eV in r²SCAN with spin–orbit coupling.", "Within 0.3 eV of their top, the valence bands have maxima at the zone-boundary point k = (1, 0, 0) (one valley), at a point near k = (0.82, 0.32, −0.33) (2 valleys, in one spin–orbit branch, 0.21 eV lower), at a point near k = (0.71, 0.29, −0.27) (4 valleys, in one spin–orbit branch, 0.23 eV lower), at a point near k = (0.99, 0.32, −0.5) (2 valleys, in one spin–orbit branch, 0.26 eV lower) and further off at other points. Here k is in the reciprocal axes of the conventional cell. Valleys with a barrier of under 15 meV between them count as one. Where the coupling parts the spins, a valley that is named for a point may lie beside it. Where two bands cross, the interpolation can make the crossing look like a valley.", "The sums count the calculated bands' states within 1.2 eV of the band edges, with BoltzTraP2's limit on the Fermi function's argument (fd._FD_XMAX) set to 60. For the second set, our script finds the mean squared velocity at each energy in bins of 0.005 meV, on up to eight randomly shifted k-meshes.", "BoltzTraP2 interpolated the bands from 784 k-points that symmetry leaves distinct, and misses further points near the edges by about 1 meV. The crystal's lattice planes lie up to 9.1 Å apart, so each k-point near a band edge was put on a line of 16 across the zone, at right angles to those planes. As a check, the sums were repeated with lines of half as many, and with a Fourier series that is smoother from one line to the next, each time with other random shifts. That changes the given tables of Seebeck coefficients and conductivities by 3% or less, with a coefficient's size taken as at least 86 μV/K and at most 500.", "The highest power factor is sought among the dopings of 10¹⁷ to 10²¹ per cm³ that give the coefficient the carriers' own sign, and leave the Fermi level within 0.5 eV of the gap. At 900 K it is still rising at one of those limits.", "The remaining notes are on the crystal's structure and ground state.", "Without spin–orbit coupling, a wide gap in r²SCAN of an oxide of Bi is typically within about 10% of the measured edge of absorption."]}, "run_times": {"this_property": ["r²SCAN+SOC single point with band energies, 4 runs (23 atoms, 30 k-points): from 30 s (bands at 6 k-points) to 91 s (bands at 70 k-points) on 16 vCPUs (AMD EPYC), summing to 4.2 min.", "Gaussian-process model of a hybrid's correction to the bands, 3 runs: 2 to 3 s each on 4 vCPUs (Intel Xeon), summing to 8 s.", "HSE06+SOC single point with band energies, 5 runs (23 atoms, 15 k-points, bands at 6 k-points, light settings): 1.9 to 2.7 min each on 32 vCPUs, summing to 11 min.", "r²SCAN+SOC single point with band energies, 9 runs (23 atoms, 30 k-points): from 1.7 min to 4.8 min (both of those: bands at 72 k-points) on 16 vCPUs (Intel Xeon), summing to 32 min.", "BoltzTraP2, band interpolation and Boltzmann transport, 3 runs (23 atoms, 32 bands): from 33 s (400 irreducible k-points) to 46 s (784 irreducible k-points) on 4 vCPUs (AMD EPYC), summing to 2.0 min.", "BoltzTraP2, band interpolation and search for valleys (23 atoms, 32 bands, 139 irreducible k-points): 3 s on 4 vCPUs (AMD EPYC).", "Together these used 16 vCPU-hours."]}}